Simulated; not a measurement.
{"property": "capture of carriers at a defect's level", "host": "wurtzite AlN", "formula": "AlN", "space_group": "P6_3mc", "defect": "Ge on a site of Al next to an interstitial N", "symbol": "Ge_Al–N_i", "level": "(+1/0)", "method": "Every value is calculated by DFT, and not measured, in our plane-wave PAW DFT code. Each is under its method's name: the screened hybrid HSE06; DD-r²SCAN, which is r²SCAN with a share of 1/ε∞ = 0.236 of unscreened exact exchange; the middle-range hybrid HISS; or plain r²SCAN, whose gap is too narrow. The cell has 160 sites, on r²SCAN's lattice, with one mean-value k-point and smooth cutoffs centred on 480 eV (HSE06 and HISS) and 510 eV (DD-r²SCAN and r²SCAN). Each charge's start came from a search of many sites, shapes and spins in r²SCAN and HSE06, on an earlier build. HSE06 relaxed those starts. To find two states that a downhill path joins, one charge's structure is then given the other charge and relaxed. Each method relaxed both states at those spins, and followed each along the line through the minima, with closed shells kept unpolarised. Lower electronic states were searched for at both minima's structures, and not at the other points. The points take a looser SCF tolerance than the default, which moved a test's energy by under 0.2 meV. Where the carrier leaves its orbital on the defect, the difference of the two curves is extended as a straight line. Levels have Kumagai and Oba's correction (Phys. Rev. B 89, 195205), and count from that method's own band edges. The ions beyond the cell are added, as a second vibration that a point charge displaces, to the relaxation energies, Huang–Rhys factors, light, barriers and cross-sections. Cross-sections follow Alkauskas, Yan and Van de Walle (Phys. Rev. B 90, 075202), on each method's anharmonic curves. All take HSE06's electron–phonon coupling with the bands within 26 meV of the edge, uncorrected for the cell's charge, and a point charge's Sommerfeld factor at HSE06's harmonic mean mass. That analysis is by our own code. There is no spin–orbit coupling, dispersion term, vibrational entropy or narrowing of the gap by vibrations.", "lab_check": {"result": "This kind missed most of the marks that were set before it was compared with measurements. Only its levels passed. The figures are HSE06's, mostly for Si, Ge and GaN, and no gate oxide or silicon nitride was checked.", "levels": "Passed in HSE06 and DD-r²SCAN, and missed in the other two. 55 of 57 were found, and missed by 0.13 eV on average (10% of the gap), and by up to 0.67. DD-r²SCAN's missed by 0.13, HISS's by 0.18 and r²SCAN's by 0.28. Differences within a host missed by 0.14 eV, which is 90% of their mean size, though those over 0.2 eV had the right sign in 93% of pairs. The only three in oxides (Ga₂O₃ and ZnO) were all about 0.4 eV too shallow (34 to 71% of their depth). HSE06's gaps of GaN and AlN are 8% too narrow, and the other hybrids' 5 to 16% too wide. Oxides' gaps may be further off.", "relaxation_energies": "Missed. 20 were too large by 0.17 eV on average (53% of the measured mean), as an offset and not a factor, and the other hybrids' were larger still. In GaN about 0.07 eV of that comes from how the measured ones are defined. Changes within a host were good to 28%, and those over 0.1 eV had the right sign in 96% of pairs. Ten phonon energies were 37% too low, largely as they leave out the ions beyond the cell.", "light": "Missed. All 16 energies were too low, by 0.45 eV on average (17%; DD-r²SCAN's missed by 12% and HISS's by 11%) and by up to 1.3 in ZnO, though changes over 0.2 eV within a host all had the right sign. Ten widths in GaN were within 11% on average, but their order was unreliable.", "cross_sections": "Missed badly. 30 of 44 got a value. The 16 that release under three times their relaxation energy were off by a median factor of 10, and by up to 10⁵. The other 14 were off by a median factor of about 6,000, and by up to 10¹⁰ or more, nearly all too low, as were all 7 at attractive centres.", "barriers": "Missed. The cross-sections' own had a value for only 11, which missed by 0.02 eV on average, or as much as their size. Of the 16 classical barriers on the curves, 8 were under 0.1 eV, and the rest were 0.12 to 2.3 eV. So a high barrier or a small cross-section here doesn't show that the real capture is slow."}, "known_error": "A random sample, of 69 levels of 25 defects, was repeated in HSE06 in a cell about twice as large, at one k-point. In gaps over 2 eV the levels moved by 0.3% of the gap on average, the relaxation energies by 1.5% of their mean and the barriers by 5% of theirs. In narrower gaps those were 1.3%, 7% and 27%, the last mostly in a few cases. Cross-sections typically moved under twofold, but at worst by over 10⁵ (in Ge). By the later, fuller set of those repeats, about one in nine distances between the minima, and one in seven Huang–Rhys factors, moved by 10% or more. Searching 26 crossings in all coordinates changed their barriers by about 20% of their mean, and lowered 5 by over 0.1 eV. In a small cell, VASP's HSE06 repeated 172 sums of the two relaxation energies to 0.3% of their mean in the wider gaps, and to 0.5% in the narrower. In one more it ended in another electronic state, and was 55% higher. A barrier that rests on an extended curve is rough. Searching 61 defects again, with three times the random moves, found a lower state at 7 of their 183 stable charges (4%).", "definitions": "Q is the mass-weighted distance along the straight line from the higher charge's minimum (x = 0) to the lower's (x = 1). A charge's relaxation energy is its energy at the other's structure above its own minimum. Its phonon energy is from the cell's curvature along Q about that minimum, and its Huang–Rhys factor counts the phonons in its relaxation. A barrier on the curves is the least classical energy at which the two states meet, with the carrier at its band's edge. Tunnelling or a crossing off the line can make a real activation energy far lower, and a repulsive centre's field adds to it. Marcus's is (released − λ)²/4λ, for the mean relaxation energy λ, where the two are within twofold. A capture is inverted if it releases more than the final charge's relaxation energy. Light's energies are vertical ones, between the level and that band's edge. They're given where they lie in the gap and both charges keep the carrier on the defect, and don't show that it glows. A width is at half height, for a Gaussian. It takes one vibration along the line for all those in the cell, and so is narrower than they would give wherever soft and stiff ones both take part. A cross-section is for direct capture by many phonons alone, into one final structure, and is the coefficient over √(3kT/m), with the density-of-states mass. It leaves out capture through excited or hydrogen-like states, other vibrations, Auger capture and light, so a real one can be far larger. The carrier is taken to be in its band, though many oxides trap holes by themselves. A host's atom between the sites, with an empty site beside it, has sometimes just swung aside by about 1 Å, with its bonds whole. A small v is a vacancy.", "notes_with_values_in_HSE06_unless_they_name_another_method": ["Some of these results are doubtful; see the notes after them."], "band_gap_eV": {"HSE06": 5.59, "DD-r²SCAN": 6.65, "HISS": 6.62, "r²SCAN": 4.91}, "level_above_valence_band_eV": {"HSE06": 2.13, "DD-r²SCAN": 2.65, "HISS": 2.6, "r²SCAN": 1.6}, "distance_between_the_minima_u½Å": {"HSE06": 2.48, "DD-r²SCAN": 2.49, "HISS": 2.36, "r²SCAN": 2.49}, "longest_move_of_an_atom_Å": {"HSE06": 0.32, "DD-r²SCAN": 0.32, "HISS": 0.3, "r²SCAN": 0.33}, "part_of_each_relaxation_energy_from_ions_beyond_the_cell_eV": 0.2, "states": [{"charge": 1, "net_spin_μB": 1, "structure_in_HSE06": "One Ge lies 0.30 Å from a 4-fold site of Al, with 4 N at 1.83 to 1.86 Å. One N lies 0.80 Å from a 4-fold site of N, with 1 N at 1.34 Å and 3 Al at 1.85 to 2.22 Å. Those two atoms are 2.51 Å apart. Of the host's other atoms, these have drawn apart: N–Al from 1.89 to 2.54 Å and N–Al from 1.89 to 2.57 Å.", "relaxation_energy_eV": {"HSE06": 1.24, "DD-r²SCAN": 1.33, "HISS": 1.37, "r²SCAN": 1.13}, "phonon_energy_meV": {"HSE06": 37, "DD-r²SCAN": 39, "HISS": 41, "r²SCAN": 36}, "Huang_Rhys_factor": {"HSE06": 30.0, "DD-r²SCAN": 31.0, "HISS": 30.0, "r²SCAN": 27.0}}, {"charge": 0, "net_spin_μB": 0, "structure_in_HSE06": "One Ge lies on a 4-fold site of Al, with 4 N at 1.80 to 1.87 Å. One N lies 0.96 Å from a 4-fold site of N, with 1 N at 1.46 Å and 3 Al at 1.75 to 2.02 Å. Those two atoms are 2.49 Å apart. Of the host's other atoms, these have drawn apart: N–Al from 1.89 to 2.79 Å.", "relaxation_energy_eV": {"HSE06": 1.0, "DD-r²SCAN": 1.05, "HISS": 1.06, "r²SCAN": 0.97}, "phonon_energy_meV": {"HSE06": 44, "DD-r²SCAN": 44, "HISS": 45, "r²SCAN": 43}, "Huang_Rhys_factor": {"HSE06": 20.0, "DD-r²SCAN": 21.0, "HISS": 21.0, "r²SCAN": 20.0}}], "electron_capture": {"reaction": "Ge_Al–N_i(+1) + e⁻ → Ge_Al–N_i(0)", "centre": "attractive", "energy_released_eV": {"HSE06": 3.46, "DD-r²SCAN": 3.99, "HISS": 4.02, "r²SCAN": 3.31}, "barrier_rests_on_an_extended_curve_in": "DD-r²SCAN", "barrier_on_the_curves_eV": {"HSE06": "not found, as too few points count", "DD-r²SCAN": "over 2.5", "HISS": "not found, as too few points count", "r²SCAN": "not found, as too few points count"}, "Marcus's_barrier_eV": {"HSE06": 1.22, "DD-r²SCAN": 1.65, "HISS": 1.62, "r²SCAN": 1.21}, "emitted_light_eV": {"HSE06": 2.46, "DD-r²SCAN": 2.94, "HISS": 2.96, "r²SCAN": 2.34}, "its_width_at_0_K_eV": {"HSE06": 0.45, "DD-r²SCAN": 0.46, "HISS": 0.48, "r²SCAN": 0.44}, "absorbed_light_that_frees_the_carrier_eV": {"HSE06": 4.7, "DD-r²SCAN": 5.32, "HISS": 5.39, "r²SCAN": 4.44}, "doubts_on_the_cross_section": "An attractive centre often captures much faster through its hydrogen-like states.", "direct_multiphonon_cross_section_at_300_K_cm²": {"DD-r²SCAN": "under 1e-24"}, "in_HSE06": {"coupling_eV_per_u½Å": 0.076, "coupling_taken_at": "Ge_Al–N_i(0)", "Sommerfeld_factor_at_300_K": 11.0}}, "hole_capture": {"reaction": "Ge_Al–N_i(0) + h⁺ → Ge_Al–N_i(+1)", "centre": "neutral", "energy_released_eV": {"HSE06": 2.13, "DD-r²SCAN": 2.65, "HISS": 2.6, "r²SCAN": 1.6}, "barrier_rests_on_an_extended_curve_in": "HSE06, DD-r²SCAN, HISS and r²SCAN", "barrier_on_the_curves_eV": {"r²SCAN": 0.07}, "Marcus's_barrier_eV": {"HSE06": 0.23, "DD-r²SCAN": 0.45, "HISS": 0.39, "r²SCAN": 0.07}, "emitted_light_eV": {"HSE06": 0.9, "DD-r²SCAN": 1.32, "HISS": 1.23, "r²SCAN": 0.47}, "its_width_at_0_K_eV": {"HSE06": 0.56, "DD-r²SCAN": 0.59, "HISS": 0.62}, "absorbed_light_that_frees_the_carrier_eV": {"HSE06": 3.14, "DD-r²SCAN": 3.71, "HISS": 3.66, "r²SCAN": 2.57}, "direct_multiphonon_cross_section_at_300_K_cm²": {"HSE06": 3.3e-19, "DD-r²SCAN": 5.1e-21, "HISS": 2.7e-20, "r²SCAN": 7.1e-18}, "its_range_among_the_hybrids_in_decades": 1.8, "in_HSE06": {"coupling_eV_per_u½Å": 0.0014, "coupling_taken_at": "Ge_Al–N_i(+1)", "Sommerfeld_factor_at_300_K": 1.0, "coefficient_at_300_K_cm³_per_s": 3e-12, "cross_section_cm²": {"150 K": 2.6e-19, "450 K": 5.1e-19}, "its_activation_energy_near_300_K_eV": 0.02}}, "agreement_between_methods": {"the_level_lies": {"in the gap's lower half": "HSE06, DD-r²SCAN, HISS and r²SCAN"}, "the_electron's_capture_is": {"inverted": "HSE06, DD-r²SCAN, HISS and r²SCAN"}, "the_hole's_capture_is": {"inverted": "HSE06, DD-r²SCAN, HISS and r²SCAN"}, "range_of_λ_among_the_hybrids_as_percent_of_its_mean": 8}, "atoms_in_HSE06": {"orbital_that_takes_the_carrier": "By Löwdin's projections at x = 0.5 and one k-point, which can make like atoms differ, it has 47% on N2 (mostly p) and 28% on N1 (mostly p), and 1% on the half of the atoms that is furthest from the defect.", "bonds_and_near_distances_that_change_most_Å_from_+1_to_0": ["N2–Al2 2.541 → 2.067", "Al3–N1 2.216 → 2.024", "N2–N1 1.339 → 1.459", "Al1–N1 1.848 → 1.754", "Al3–N8 2.004 → 2.071", "N7–Al2 1.844 → 1.893"], "columns": "atom | place at x = 0, in Å from the defect's middle | move to x = 1, in Å | moments at x = 0 and 1, in μB | Bader charges likewise", "nearest_atoms": ["N1 | -1.08 -0.64 0.05 | 0.04 -0.17 0.13 | 0.26 0.00 | -1.36 -1.61", "Ge1 | 1.08 0.64 -0.05 | -0.11 0.00 -0.03 | 0.02 0.00 | 2.12 2.13", "N2 | -0.31 -0.17 -0.93 | -0.23 0.23 0.06 | 0.48 0.00 | -1.01 -1.45", "N3 | 2.48 -0.40 -0.66 | -0.06 0.00 0.01 | 0.01 0.00 | -2.19 -2.21", "N4 | 0.90 2.37 -0.65 | 0.01 0.03 0.00 | 0.01 0.00 | -2.19 -2.22", "Al1 | -0.81 -2.46 0.10 | 0.04 -0.07 0.03 | 0.03 0.00 | 2.48 2.48", "Al2 | -2.52 0.53 0.10 | 0.19 -0.03 -0.07 | 0.04 0.00 | 2.48 2.50", "N5 | 0.87 0.51 1.79 | 0.00 0.01 0.00 | 0.00 0.00 | -2.18 -2.20", "Al3 | -0.78 -0.45 2.24 | -0.01 -0.04 -0.07 | 0.00 0.00 | 2.50 2.50", "N6 | -2.39 0.53 1.96 | 0.02 0.04 -0.02 | 0.02 0.00 | -2.46 -2.47", "N7 | -3.91 -0.43 -0.64 | 0.07 0.02 -0.01 | 0.00 0.00 | -2.48 -2.48", "N8 | -0.72 -0.41 4.24 | 0.00 -0.01 -0.01 | 0.00 0.00 | -2.46 -2.46"]}, "curves_in_HSE06": {"columns": "x | Q in u½Å | the cell's energy in eV above its own minimum, of Ge_Al–N_i(+1) | of Ge_Al–N_i(0). Brackets mark a point that the curve leaves out, as one charge's electrons are changing their state there or before it, and a dash one that wasn't obtained.", "points": ["-1.49 | -3.68 | 2.609 | (4.549)", "-1.12 | -2.77 | 1.418 | (3.127)", "-0.75 | -1.87 | 0.617 | 2.093", "-0.37 | -0.92 | 0.144 | 1.334", "0.00 | 0.00 | 0.000 | 0.804", "0.25 | 0.62 | 0.064 | 0.512", "0.50 | 1.24 | 0.255 | 0.262", "0.75 | 1.86 | 0.578 | 0.076", "1.00 | 2.48 | 1.038 | 0.000", "1.35 | 3.35 | (1.915) | 0.211", "1.58 | 3.91 | (2.651) | 0.640", "1.81 | 4.50 | – | 1.448", "2.03 | 5.04 | – | 2.658"]}, "host_crystal": {"primitive_cell_Å": ["3.1071 0.0000 0.0000", "-1.5536 2.6908 0.0000", "0.0000 0.0000 4.9789"], "supercell_matrix": [[-4, 0, 0], [1, -2, 2], [2, 5, 0]], "nearest_image_Å": 12.4, "means_over_directions_in_r²SCAN": {"optical_permittivity": 4.24, "static_permittivity": 8.23, "mean_longitudinal_optical_phonon_meV": 113}, "masses_of_one_band_and_valley_in_HSE06": {"electron": {"density_of_states": 0.3, "harmonic_mean": 0.3}, "hole": {"density_of_states": 1.6, "harmonic_mean": 0.64}}}, "notes_on_the_results": {"notes_with_values_in_HSE06_unless_they_name_another_method": ["This Ge_Al–N_i(0) lies 0.22 eV above the lowest that was found at that charge, and so is metastable. The level between the two charges' lowest states is at 1.91 eV from the valence band's edge."]}, "run_times": ["HSE06 relaxation and search for lower electronic states in our DFT code, 4 runs (161 atoms): 15 to 26 s each on one H100.", "HSE06 in our DFT code: both charges' relaxations, the points of both curves, and the searches for lower electronic states (161 atoms): 157 s on one H100.", "HSE06 relaxation of the perfect supercell, and band edges in the primitive cell, in our DFT code (160 atoms): 16 s on one H200.", "HSE06 electron–phonon couplings with the band edges in our DFT code (161 atoms): 88 s on one H100.", "DD-r²SCAN in our DFT code: both charges' relaxations, the points of both curves, and the searches for lower electronic states (161 atoms): 154 s on one H100.", "DD-r²SCAN relaxation of the perfect supercell, and band edges in the primitive cell, in our DFT code (160 atoms): 17 s on one H200.", "HISS in our DFT code: both charges' relaxations, the points of both curves, and the searches for lower electronic states (161 atoms): 197 s on one H100.", "HISS relaxation of the perfect supercell, and band edges in the primitive cell, in our DFT code (160 atoms): 34 s on one H200.", "r²SCAN in our DFT code: both charges' relaxations, the points of both curves, and the searches for lower electronic states (161 atoms): 480 s on 32 vCPUs (AMD EPYC 9755).", "r²SCAN relaxation of the perfect supercell, and band edges in the primitive cell, in our DFT code (160 atoms): 12 s on one H200."]}